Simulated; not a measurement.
{"formula": "HfV2O7", "space_group": "Pa-3", "property": "point defect", "of": {"defect": "interstitial H"}, "method": {"name": "r²SCAN supercell at one k-point, searched from several starting structures in PBEsol, corrected for its size, and set against HSE06's band edges", "program": "VASP 6.6.1, with our DFT code for the band edges and the permittivity, and pydefect 0.10.1 for the correction", "known_error": "This sort of defect wasn't checked systematically, but donors' levels deeper than 0.1 eV were 0.4 eV from measured ones on average, and anion vacancies' 0.6 eV; formation energies were 0.5 eV off for Schottky and Frenkel pairs, nearly all in halides, and a like calculation of neutral oxygen vacancies was 0.8 eV off."}, "notes": ["Charges from +1 to −1 were calculated, in a supercell of 80 atoms whose images lie 12.6 Å apart. There, at one mean-value k-point, away from Γ, VASP relaxed twelve defect structures with PBEsol, and then, with r²SCAN, the best at each charge that the defect held. A relaxation stops, often at its first step in the second functional, once it is predicted to gain under 4 meV more in the first or 8 meV in the second, and that gain is counted. One that runs out of steps may have up to 50 meV left. The size correction (after Kumagai and Oba) uses a static permittivity of 14.4.", "Only its likeliest places were calculated, so a lower one may have been missed. Only the nearest neighbours are listed, so longer bonds may be left out. In such a compound of V, HSE06's gap may be too wide as well as too narrow, and the levels' depths err with it. The edges' error also passes into the formation energies of charged states, and of those with a shallow or localised carrier.", "The remaining notes are on the crystal's structure and ground state.", "In our tests on thirteen oxides of pentavalent V, the gap in r²SCAN was from 13% narrower than the measured one to 30% wider, and more often wider."], "values": {"host_band_gap_eV": 4.14, "stable_charges": [1, 0], "transition_levels": [{"charges": "+1/0", "above_valence_band_eV": 3.34, "below_conduction_band_eV": 0.8}], "formation_energy_with_fermi_level_at_valence_band_top_eV": {"+1": -2.38, "0": 0.96, "-1": 5.88}, "formation_energy_with_fermi_level_in_mid_gap_eV": -0.31, "growth_for_these_energies": {"favours_the_defect": "most", "chemical_potentials_from_elements_at_0_K_eV": {"H": -0.71}, "in_equilibrium_with": ["H₂ gas at 1000 K and 1 bar"]}, "unpaired_electrons": {"+1": 0, "0": 1}, "capture_of_a_carrier": {"charge_before": 0, "captures": "hole", "zero_phonon_line_eV": 3.34, "relaxation_energy_eV": 1.01, "mean_phonon_energy_meV": 100, "huang_rhys_factor": 10.1, "classical_barrier_to_nonradiative_capture_eV": 1.34, "emission_peak_if_radiative_eV": 2.33, "emission_width_at_300_K_eV": 0.77}}, "structure": {"cell": {"a": 8.874}, "sites": [["Hf", "4a", 0, 0, 0], ["V", "8c", 0.3854, 0.3854, 0.3854], ["O", "4b", 0.5, 0.5, 0.5], ["O", "24d", 0.0634, 0.7039, 0.4078]], "relaxed_in": "r²SCAN", "starting_structure": "a calculated one from the Materials Project"}, "ground_state": {"method": "r²SCAN", "program": "our DFT code", "energy_above_hull_meV_per_atom": 0, "magnetic_order": "none"}, "notes_on_the_results": {"notes": ["Aligned by the mean electrostatic potential, HSE06's valence-band top lies 0.68 eV below r²SCAN's, and its conduction-band bottom 0.47 eV above r²SCAN's, whose gap is 3.00 eV with the supercell's settings. These values leave out spin–orbit coupling, which hardly changes the ground state's gap. Unless it is said below, a deep level stays put while those edges move, so its depth changes by that edge's shift.", "At a charge of +1, it has 1 O at 0.98 Å. At a charge of 0, with one unpaired electron and 69% of the atoms' spin on one V, it has 1 O at 0.97 Å.", "At a charge of −1 it or the atoms near it can rearrange, but the best such structure that was found misses being stable by 0.78 eV where it comes nearest: it has 1 V at 1.63 Å.", "At a charge of 0 the defect can capture a hole from the valence-band top, which frees 3.34 eV. The atoms then move, by 1.9 amu^½ Å in mass-weighted distance, and give 1.01 eV to phonons, so the emission peaks at 2.33 eV. Of that relaxation, 0.34 eV is the correction for the cell's size, mostly for the ions' polarisation beyond it. The motion and its forces are only those within the cell. By the forces that set off that motion, the phonons' mean energy is 100 meV, and so the Huang–Rhys factor is 10. That makes the band 0.75 eV wide at half its height in the cold, and 0.77 eV at 300 K. The two states' parabolas cross 1.3 eV up, which is the classical barrier to capture without light. Any error in HSE06's gap passes into these energies. Stiff modes rule the phonons' mean energy, so the Huang–Rhys factor is a lower bound. The hole is taken from its band's edge, though by this method it first traps itself in this crystal, by 0.54 eV, which would lower the zero-phonon line by as much. In our tests in GaN, this method's emission peaks were 0.15 to 0.9 eV too low.", "H₂ is taken as no richer than at 1000 K and 1 bar, and all else is at 0 K. Steam and hydrogen's other gaseous compounds are counted only as solids at 0 K, so in a crystal that hydrogen reduces easily the true formation energy is higher. With the Fermi level less than 2.38 eV above the valence-band top its energy is below zero, so it would form until it had pushed the Fermi level back."]}, "run_times": {"this_property": ["Our DFT code, HSE06 single point with band energies (40 atoms, 3×3×3 k-mesh, bands at 1 k-point): 2.8 min on 32 vCPUs (AMD EPYC).", "Our DFT code, r²SCAN single point with band energies (40 atoms, 32 k-points, bands at 4 k-points): 17 s on 4 vCPUs (AMD EPYC 9R45).", "Our DFT code, r²SCAN DFPT Γ-point phonons, permittivity and Born charges with their ground state (40 atoms, 3×3×3 k-mesh, further k-points of its own for the field's response): 12 min on 4 vCPUs (Intel Xeon Platinum 8259CL).", "pydefect, finite-size charge corrections, 14 runs: 2 to 4 s each on 4 vCPUs (AMD EPYC), summing to 31 s.", "Its runs, timed or not, include those on the perfect crystal, and any on an element, but not those behind its hull of competing phases."]}}